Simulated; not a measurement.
{"formula": "Ca2Ni4GaP3", "space_group": "P-4m2", "property": "electric field gradients and quadrupole couplings", "method": {"name": "r²SCAN", "program": "our DFT code", "known_error": "In our tests on 74 crystals, 83 quadrupole couplings of various elements lay typically 10% from the measured ones, and within 25% four times in five, though small ones can be far off."}, "notes": ["The gradients are for atoms at rest. Vzz is the tensor's principal value of largest size. A coupling is the size of eQVzz/h, for the isotope's tabulated quadrupole moment Q (Stone, IAEA, INDC(NDS)-0833, 2021). A site's number counts its element's sites in the structure's order."], "caution": "Some of these results are doubtful; see the notes after them.", "structure": {"cell": {"a": 3.912, "c": 9.51}, "sites": [["Ca", "2g", 0, 0.5, 0.2448], ["Ni", "1a", 0, 0, 0], ["Ni", "1b", 0.5, 0.5, 0], ["Ni", "2g", 0, 0.5, 0.6345], ["Ga", "1c", 0.5, 0.5, 0.5], ["P", "1d", 0, 0, 0.5], ["P", "2g", 0, 0.5, 0.8719]], "relaxed_in": "r²SCAN", "starting_structure": "a calculated one from the Alexandria database"}, "values": {"sites": {"Ca": {"Vzz_1e21_V_per_m2": -1.2, "asymmetry": 0.85, "isotope": "43Ca", "quadrupole_coupling_size_MHz": 1.19, "highest_NQR_line_MHz": 0.235}, "Ni1": {"Vzz_1e21_V_per_m2": 1.02, "asymmetry": 0.0, "isotope": "61Ni", "quadrupole_coupling_size_MHz": 3.98, "highest_NQR_line_MHz": 1.99}, "Ni2": {"Vzz_1e21_V_per_m2": 0.57, "asymmetry": 0.0, "isotope": "61Ni", "quadrupole_coupling_size_MHz": 2.24, "highest_NQR_line_MHz": 1.12}, "Ni3": {"Vzz_1e21_V_per_m2": 3.07, "asymmetry": 0.98, "isotope": "61Ni", "quadrupole_coupling_size_MHz": 12.0, "highest_NQR_line_MHz": 6.92}, "Ga": {"Vzz_1e21_V_per_m2": -8.85, "asymmetry": 0.0, "Vzz_axis": "along c", "isotope": "69Ga", "quadrupole_coupling_size_MHz": 36.6, "highest_NQR_line_MHz": 18.3}, "P1": {"Vzz_1e21_V_per_m2": -3.82, "asymmetry": 0.0}, "P2": {"Vzz_1e21_V_per_m2": -0.27, "asymmetry": 0.17}}}, "ground_state": {"method": "r²SCAN", "program": "our DFT code", "energy_above_hull_meV_per_atom": 42, "magnetic_order": "none"}, "notes_on_the_results": {"notes": ["By Löwdin's projections, Ga's p orbital along the axis of Vzz holds 0.99 electrons, and the two across it 0.70 each on average. These counts move charge from anions to cations, so they compare only between sites with like neighbours, and to about 0.03 electron. In our tests such counts followed large changes of a gradient, but not always those of about 10%.", "The gradient at Ni1, Ni2 and Ni3 is less sure than the known error says. In our repeats of gradients over 0.3 × 10²¹ V/m² that passed our other checks, our DFT code's and VASP's sizes differed by over a quarter at 17 of 48 sites of Ni and 12 of 44 of Ir, against 4% of all others.", "At Ca, Ni1, Ni2, Ni3, P1 and P2, a coarser mesh of k-points may change the gradient by up to a quarter, or by 0.04 × 10²¹ V/m² where it is small.", "Where the asymmetry is near 1, Vzz's sign and axis say little."]}, "run_times": {"this_property": ["Our DFT code, r²SCAN single point with electric field gradients (10 atoms, 2,700 k-points): 33 s on 16 vCPUs (AMD EPYC).", "Our DFT code, r²SCAN single point with electric field gradients (10 atoms, 1,280 k-points): 68 s on 4 vCPUs (AMD EPYC).", "Our DFT code, r²SCAN single point (10 atoms, 588 k-points): 47 s on 4 vCPUs (AMD EPYC).", "Together these used 16 vCPU-minutes."]}}